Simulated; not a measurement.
{"formula": "Cs4H2IBr", "space_group": "P2/m", "property": "orbital make-up of the electronic states", "method": {"name": "r²SCAN+rVV10, with Löwdin's projections of the states", "program": "our DFT code", "known_error": "In our tests on 61 crystals, our DFT code and VASP agreed within 0.05 eV on a centre and 1 point on a share nine times in ten, but another choice of orbitals often changes a share by 10 to 60% of itself, and typically moves a centre by 0.1 eV, or by 0.3 for an early metal's d and 0.7 for a metal's p."}, "notes": ["Our DFT code projects the states on free atoms' orbitals, made orthogonal by Löwdin's method, and our own script averages over energy, so counts and shares are approximate.", "A shell's centre is the mean energy of the middle 80% of its filled states, over all its element's atoms, and its marks are the means around their 10% and 90% points. Its count includes its share of the bonds, so a formally empty shell has one too.", "Energies are from the valence-band top, and states are counted down to −12 eV, or −17 for Cs 5p, I 5p and Br 4p. A shell may have gaps between its marks, so its centre is a mean and needn't be a level. Weight in a distant band can pull a mark far out, and the centre too.", "The shares of the highest filled and the lowest empty state are means over any states that are degenerate with them. Those within 0.3 eV can differ, since a flatter band nearby can outweigh that state.", "The empty d shell of Cs isn't projected on, so the other atoms' shares take in part of that weight.", "These states are calculated without spin–orbit coupling, which would split Br 4p, Cs 5p and I 5p.", "The remaining notes are on the crystal's structure and ground state.", "The gap in r²SCAN+rVV10 is typically 20 to 30% too narrow, by our tests."], "caution": "Some of these results are doubtful; see the notes after them.", "values": {"filled_shells": {"Cs 5p": {"electrons_per_atom": 6.0, "centre_eV": -8.08, "lower_mark_eV": -8.4, "upper_mark_eV": -7.9}, "H 1s": {"electrons_per_atom": 1.6, "centre_eV": -0.16, "lower_mark_eV": -0.5, "upper_mark_eV": 0.0}, "I 5p": {"electrons_per_atom": 5.7, "centre_eV": -1.61, "lower_mark_eV": -1.9, "upper_mark_eV": -1.3}, "Br 4p": {"electrons_per_atom": 5.8, "centre_eV": -1.98, "lower_mark_eV": -2.1, "upper_mark_eV": -1.7}}, "shares_within_0.3_eV_of_the_valence_band_top_percent": {"H 1s": 79, "I 5p": 2, "Br 4p": 1, "the rest": 18}, "shares_within_0.3_eV_of_the_conduction_band_bottom_percent": {"the rest": 99}, "shares_of_the_highest_filled_state_percent": {"H 1s": 85, "Br 4p": 2, "I 5p": 1, "the rest": 12}, "shares_of_the_lowest_empty_state_percent": {"the rest": 100}}, "structure": {"cell": {"a": 8.401, "b": 4.847, "c": 8.527, "beta": 109.17}, "sites": [["Cs", "2m", 0.2761, 0, 0.7978], ["Cs", "2n", 0.2469, 0.5, 0.2102], ["H", "1a", 0, 0, 0], ["H", "1e", 0.5, 0.5, 0], ["I", "1f", 0, 0.5, 0.5], ["Br", "1g", 0.5, 0, 0.5]], "relaxed_in": "r²SCAN+rVV10", "starting_structure": "a calculated one from the Alexandria database"}, "ground_state": {"method": "r²SCAN+rVV10", "program": "our DFT code", "energy_above_hull_meV_per_atom": 53, "magnetic_order": "none"}, "notes_on_the_results": {"notes": ["The highest energy at which Cs 5p holds most of the states is −7.79 eV, and the next band begins 5.55 eV above that.", "The rest of the states lies in shells that aren't named, such as most elements' outer s, or in no orbital, as between the atoms. At the conduction-band bottom it is so large that the named shells are a poor description. Most metals' empty p shells aren't projected on, so their neighbours' counts and shares take in part of that weight."]}, "run_times": {"this_property": ["Our DFT code, r²SCAN+rVV10 single point with density of states (8 atoms, 60 k-points, 588-point k-mesh for the density of states): 41 s on 16 vCPUs (Intel Xeon)."]}}